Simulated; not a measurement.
{"formula": "Sr2RhN2", "space_group": "I4/mmm", "property": "plasma frequency and Fermi velocity", "method": {"name": "r²SCAN", "program": "The DFT code and BoltzTraP2 26.3.1", "known_error": "In our tests on 28 metals, its plasma frequencies missed the measured ones by 13% in the median and were mostly too high, most of all in the magnets Fe and FeSn, at 1.7 and 2.6 times the measured."}, "notes": ["BoltzTraP2 interpolated the bands from 525 irreducible k-points. The sums over the Fermi surface are at 300 K, without spin–orbit coupling. The plasma frequency is Drude's, unscreened. All electrons are taken to have one mean free path λ, which isn't calculated. Correlations that make electrons heavier are left out.", "These are the figures of the magnetic order that is given, and can change much with that order.", "The remaining notes are on the crystal's structure and ground state.", "r²SCAN can give a metal moments that are too large, or that the real one lacks, and can choose the wrong order."], "caution": "The crystal's structure or ground state is in some doubt; see the notes after the results.", "values": {"plasma_frequency_eV": 1.85, "rms_fermi_velocity_1e5_m_per_s": 1.87, "resistivity_times_mean_free_path_1e-16_ohm_m2": 34.5, "lowest_plasma_frequency_eV": 1.72, "highest_plasma_frequency_eV": 2.07, "resistivity_times_mean_free_path_along_best_axis_1e-16_ohm_m2": 27.6, "resistivity_times_mean_free_path_along_worst_axis_1e-16_ohm_m2": 39.5, "spin_polarisation_of_current_percent": 72}, "structure": {"cell": {"a": 3.864, "c": 12.699}, "sites": [["Sr", "4e", 0, 0, 0.3541], ["Rh", "2a", 0, 0, 0], ["N", "4e", 0, 0, 0.1459]], "relaxed_in": "r²SCAN", "starting_structure": "a calculated one, made by putting other elements into a structure from the Materials Project or the Crystallography Open Database and relaxing it with the learned potential PET-OMat"}, "ground_state": {"method": "r²SCAN", "program": "dft", "energy_above_hull_meV_per_atom": 62, "magnetic_order": "ferromagnetic", "kind_of_order_is_decided_in_this_method": false}, "notes_on_the_results": {"notes": ["The plasma frequency is 1.72 eV in the ab plane and 2.07 along c, with a root mean square of 1.85.", "The resistivity times λ is 39.5 × 10⁻¹⁶ Ω m² in the ab plane and 27.6 along c, with a harmonic mean of 34.5.", "The mean plasma frequency is 1.71 eV for the majority spin and 0.69 eV for the minority spin, which add in squares. In these sums the two spins have 0.68 and 0.02 states per eV and atom, with root-mean-square velocities of 1.76 and 3.95 × 10⁵ m/s. With one relaxation time, the current's spin polarisation is 72%, in favour of the majority spin.", "The remaining notes are on the crystal's structure and ground state.", "The magnetic order is undecided, since the lowest states are too close to rank with confidence.", "The Rh ions lie on a symmetry axis and, by a rough count from the net moment, may have their d level partly filled. Uniform strains that split it led to no clearly lower state, but no run started from a Jahn–Teller distortion that alternates from ion to ion. So r²SCAN could have missed a gap that needs such a distortion, or an order of the orbitals or charges.", "The ground state leaves out spin–orbit coupling, which is strong on Rh, and can change or remove the moments, and with them the order and any gap."]}, "run_times": {"this_property": ["r²SCAN single point with band energies, 5 runs (5 atoms, 1,600 k-points, spin-polarised): from 11 s (bands at 87 k-points) to 15 s (bands at 320 k-points) on 16 vCPUs (AMD EPYC), summing to 67 s.", "BoltzTraP2, band interpolation and Boltzmann transport, 3 runs (5 atoms, 6 bands): from 4 s (87 irreducible k-points) to 5 s (525 irreducible k-points) on 4 vCPUs (AMD EPYC), summing to 13 s.", "Together these used 19 vCPU-minutes."]}}